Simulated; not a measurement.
{"formula": "CrSbS3", "space_group": "Pnma", "property": "Bader charges", "method": {"name": "r²SCAN+rVV10, with Bader's analysis of the density", "program": "our DFT code", "known_error": "In our tests on over 100 crystals, our DFT code's and VASP's mean charges of an element differed by 0.01 e in the median, and by about 0.3 e at most, in perchlorates, where our DFT code's match a calculation with all the electrons."}, "notes": ["Sites are numbered by element in the order of the structure's list, and are given only where an element's atoms differ by 0.05 e or more.", "A Bader charge is not an oxidation state: in a salt it's usually smaller, and in an alloy it also counts how the atoms share the space.", "Our own script averages the atoms' charges, and gives any maximum of the density on a bond between two like atoms of a non-metal or metalloid to those atoms.", "The values leave out spin–orbit coupling.", "The remaining notes are on the crystal's structure and ground state.", "Without a U, the gap in r²SCAN+rVV10 of a compound with moments on an open d shell can be several times too narrow.", "r²SCAN+rVV10 can choose the wrong magnetic order, or give one to a crystal that really has none."], "structure": {"cell": {"a": 8.773, "b": 3.632, "c": 12.758}, "sites": [["Cr", "4c", 0.157, 0.25, 0.0451], ["Sb", "4c", 0.0262, 0.25, 0.6623], ["S", "4c", 0.1719, 0.25, 0.4884], ["S", "4c", 0.2881, 0.25, 0.2122], ["S", "4c", 0.4996, 0.25, 0.606]], "relaxed_in": "r²SCAN+rVV10", "starting_structure": "a calculated one from the Materials Project"}, "values": {"mean_charges_e": {"Cr": 1.4, "Sb": 1.28, "S": -0.9}, "charges_of_unlike_sites_e": {"S1": -0.94, "S2": -0.83, "S3": -0.93}, "mean_basin_volumes_Å3": {"Cr": 9.8, "Sb": 21.2, "S": 23.6}}, "ground_state": {"method": "r²SCAN+rVV10", "program": "our DFT code", "energy_above_hull_meV_per_atom": 0, "magnetic_order": "ferromagnetic"}, "run_times": {"this_property": ["Our DFT code, r²SCAN+rVV10 single point with Bader charges (20 atoms, 112 k-points, spin-polarised): 33 s on 16 vCPUs (AMD EPYC)."]}}